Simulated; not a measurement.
{"formula": "YScAsTe", "space_group": "R3m", "property": "relaxed structure and formation energy", "method": {"name": "r²SCAN+rVV10", "program": "dft"}, "notes": ["A learned potential took the relaxation's first steps, and DFT finished it. No distortion of lower symmetry was looked for, except any that an order of spins or orbitals brings, so the crystal may be unstable against one.", "The values with spin–orbit coupling rest on a further run, with no atom moved. All the others leave it out.", "The hull is built from a list of measured and predicted phases of these elements, in the same method. Most of those were relaxed by a learned potential and then loosely by DFT, which in a few left the potential's cell as it was.", "In our tests the cohesive energies of 22 transition metals missed by 0.4 eV per atom on average, and a compound carries its elements' errors in proportion.", "The states at the Fermi level are averaged over about 0.1 eV.", "Our list of phases has no other structure of this formula, so none was compared."], "values": {"formation_energy_eV_per_atom": -1.614, "energy_above_hull_meV_per_atom": 64, "cohesive_energy_eV_per_atom": 5.14, "band_gap_eV": 0.0, "states_at_fermi_level_per_eV_per_atom": 0.53, "unenhanced_sommerfeld_coefficient_mJ_per_K2_per_mol_of_atoms": 1.26, "density_g_per_cm3": 5.66, "volume_Å3_per_atom": 24.68, "magnetic_order": "none", "formation_energy_with_spin_orbit_eV_per_atom": -1.61, "band_gap_with_spin_orbit_eV": 0.0, "states_at_fermi_level_with_spin_orbit_per_eV_per_atom": 0.53, "dimensions_of_bonding": 3, "is_polar": true, "nearest_neighbours_Å": {"Sc–As": 2.69, "Y–As": 2.86, "Sc–Te": 3.0}, "neighbours": {"Y": "3 As at 2.86 Å and 3 Te at 3.14 Å [YAs₃Te₃ trigonal prism]", "Sc": "3 As at 2.69 Å and 3 Te at 3.00 Å [ScAs₃Te₃ octahedron, angles 84 to 97°]", "As": "3 Sc at 2.69 Å and 3 Y at 2.86 Å", "Te": "3 Sc at 3.00 Å and 3 Y at 3.14 Å"}, "shortest_distances_of_other_pairs_Å": {"Y–Sc": 3.82}, "lowest_mixture_of_other_formulas": [{"formula": "Sc2AsTe", "space_group": "P6_3/mmc", "share_of_atoms": 0.5, "formation_energy_eV_per_atom": -1.569, "structure_is_by_analogy": true}, {"formula": "Y2AsTe", "space_group": "P6_3/mmc", "share_of_atoms": 0.5, "formation_energy_eV_per_atom": -1.787, "structure_is_by_analogy": true}], "energy_above_that_mixture_meV_per_atom": 64}, "structure": {"cell": {"a": 4.024, "c": 21.118}, "sites": [["Y", "3a", 0, 0, 0], ["Sc", "3a", 0, 0, 0.1899], ["As", "3a", 0, 0, 0.5873], ["Te", "3a", 0, 0, 0.7664]], "relaxed_in": "r²SCAN+rVV10", "before_relaxation": {"source": "a calculated one from the Alexandria database", "space_group": "R3m", "cell": {"a": 4.049, "c": 21.208}, "sites": [["Y", "3a", 0, 0, 0], ["Sc", "3a", 0, 0, 0.1898], ["As", "3a", 0, 0, 0.5872], ["Te", "3a", 0, 0, 0.7663]]}}, "notes_on_the_results": {"notes": ["Through its 3 As and 3 Te, Y shares a face with 1 Sc, edges with 6 Y and 3 Sc, and corners with 9 Sc. Through its 3 As and 3 Te, Sc shares a face with 1 Y, edges with 3 Y and 6 Sc, and corners with 9 Y.", "The formation energy is relative to hcp Y (ferromagnetic in r²SCAN+rVV10, unlike the real metal; the moments lower that metal by about 40 meV per Y atom), hcp Sc (ferromagnetic in r²SCAN+rVV10, unlike the real metal; the moments lower that metal by about 40 meV per Sc atom), grey As and trigonal Te.", "No lower state came from starting with parallel or opposed spins. The first, coarse run had moments, which died in the relaxation."], "on_the_method": {"known_error": "On compounds with a large volume per atom in our tests, it missed measured formation enthalpies by 0.06 eV per atom and volumes by 1.7% on average. Its competing phases and elements may have used any of our builds. Put on one zero, their energies agreed within 0.13 meV per atom in nine of ten, but about one magnetic run in fifty ended in another state."}}, "run_times": {"relaxation_and_ground_state": ["The learned potential PET-MAD, first guess at the structure, which DFT may not use (4 atoms): 13 s on 4 vCPUs (AMD EPYC).", "r²SCAN+rVV10 single point, 6 runs: from 8 s (4 atoms, 108 k-points, spin-polarised) to 20 s (4 atoms, 392 k-points, spin-polarised, light settings) on 4 vCPUs (AMD EPYC), summing to 82 s.", "r²SCAN+rVV10 single point, 2 runs (8 atoms, 196 k-points, spin-polarised, light settings): 17 to 20 s each on 16 vCPUs (AMD EPYC).", "r²SCAN+rVV10 relaxation, 3 runs (4 atoms): from 16 s (400 k-points, spin-polarised, 6 steps) to 21 s (2,704 k-points, 5 steps) on 16 vCPUs (AMD EPYC), summing to 53 s.", "r²SCAN+rVV10 single point with band energies (4 atoms, 500 k-points, bands at 213 k-points): 18 s on 4 vCPUs (AMD EPYC).", "r²SCAN+rVV10 single point with density of states (4 atoms, 1,372 k-points): 26 s on 4 vCPUs (AMD EPYC).", "r²SCAN+rVV10+SOC single point with density of states (4 atoms, 1,372 k-points): 21 s on 16 vCPUs (AMD EPYC).", "Together these used 39 vCPU-minutes."]}}